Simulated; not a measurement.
{"formula": "Co4Nb2O9", "space_group": "P-3c1", "property": "band gap and magnetic moments under pressure", "method": {"name": "r²SCAN+U (U = 2.3 eV on Co), from cells of slightly less and more volume with the shape and atoms relaxed, at 0 K", "program": "dft", "known_error": "In our tests of r²SCAN on nine mostly stiff crystals without moments, the gap's dE/d ln V was on average 1.0 eV from the measured one and its dE/dP 7 meV per GPa, though a soft crystal's error per GPa can be many times that, and those tests say nothing of a magnet's slopes."}, "notes": ["The remaining notes are on the crystal's structure and ground state.", "In our tests on oxides, the gap in r²SCAN with a U missed measured ones by 0.5 eV on average, and was about as often too wide as too narrow.", "r²SCAN+U can choose the wrong magnetic order, or give one to a crystal that really has none."], "caution": "Some of these results are doubtful; see the notes after them.", "structure": {"cell": {"a": 5.183, "c": 14.096}, "sites": [["Co", "4d", "1/3", "2/3", 0.0158], ["Co", "4d", "1/3", "2/3", 0.3056], ["Nb", "4c", 0, 0, 0.1415], ["O", "6f", 0.2874, 0, 0.25], ["O", "12g", 0.023, 0.3421, 0.9158]], "relaxed_in": "r²SCAN+U (U = 2.3 eV on Co)", "starting_structure": "a measured one from the Crystallography Open Database"}, "values": {"gap_slope_with_pressure_meV_per_GPa": null, "gap_slope_with_log_volume_eV": null, "least_direct_gap_slope_with_log_volume_eV": 2.54, "log_moment_slope_with_log_volume": 0.11, "hydrostatic_bulk_modulus_GPa": 174}, "measured": ["Measured: bulk modulus 158.2 GPa (equation-of-state fit to high-pressure cell volumes)."], "ground_state": {"method": "r²SCAN+U", "program": "dft", "energy_above_hull_meV_per_atom": 1, "band_gap_eV": 2.58, "magnetic_order": "antiferromagnetic"}, "notes_on_the_results": {"notes": ["With 2% less and more volume (steps of 0.02 in ln V), and the shape and atoms relaxed, in the same magnetic order, the pressure changes by +3.65 and −3.32 GPa, which is a bulk modulus of 174 GPa. Each 1% of volume changes a by 0.30% and c by 0.40%.", "The r²SCAN+U gap changes by −63 meV when squeezed and by +50 meV when stretched. Those make no single slope, as the bottom of the conduction bands moves to another k-point when squeezed. The squeezed side alone gives a dE/d ln V of 3.17 eV and the stretched side 2.50, and neither counts as a result.", "The least direct gap changes by −52 meV when squeezed and by +50 meV when stretched, so its dE/d ln V is 2.54 eV and its dE/dP is −14.6 meV per GPa.", "The integral of the spin density's size, which is 0.77 μB per atom, changes by −0.23% when squeezed and by +0.21% when stretched, so d ln m/d ln V is 0.11."]}, "run_times": {"this_property": ["r²SCAN+U relaxation in a fixed cell, 5 runs (30 atoms, 144 k-points, spin-polarised): from 52 s (2 steps) to 94 s (5 steps) on 16 vCPUs (AMD EPYC), summing to 6.7 min.", "r²SCAN+U single point with band energies, 3 runs (30 atoms, 144 k-points, bands at 14 k-points, spin-polarised): 33 to 34 s each on 16 vCPUs (AMD EPYC), summing to 1.7 min.", "Together these used 2.2 vCPU-hours."]}}